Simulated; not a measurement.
{"formula": "InGa5Sn", "space_group": "P4/mmm", "property": "optical response and colour of a metal", "method": {"name": "r²SCAN", "program": "dft", "known_error": "In our tests on 21 metals, its reflectance near 633 nm missed the measured one by 4 percentage points in the median, but by 19 to 28 in copper, TiN and AuAl₂, and in an earlier test by 38 in VN."}, "notes": ["The spectrum is that of independent particles, without local fields or spin–orbit coupling. The free electrons' damping isn't calculated, but taken as 0.1 eV. The transitions between bands are smeared by 0.1 eV, and their lifetimes, which would smooth peaks and dips, are left out.", "A reflectance is a flat surface's at normal incidence, and the colour is that of its mirror reflection in daylight. They and ε are means over polarisations. The film is free-standing and has that mean ε, and the sunlight is AM1.5G. The sphere is far smaller than the wavelength, and a value for a range is a mean over photon energy.", "The lowest plasmon is taken as the first energy at which ε₁ rises through zero with an ε₂ under 2, or under 5 if that zero is sharp. The strongest peak of energy loss can lie far higher. Over 8 eV ε₁ often grazes zero, so the plasmon can be many eV wide, and another zero could have counted. Its energy hasn't been tested against measurement.", "The remaining notes are on the crystal's structure and ground state.", "r²SCAN puts grey tin, the reference for Sn, about 0.1 eV per atom too far below white tin, the metal (against the real difference in Mehl et al., arXiv:2010.07168). So a metal's formation energy can be about 0.1 eV too high for each Sn atom, as our fit to measured intermetallics also finds, with a wide scatter. That changes its energy above the hull only where elemental Sn is a competing phase."], "structure": {"cell": {"a": 4.048, "c": 9.131}, "sites": [["In", "1a", 0, 0, 0], ["Ga", "1c", 0.5, 0.5, 0], ["Ga", "4i", 0, 0.5, 0.2631], ["Sn", "1d", 0.5, 0.5, 0.5]], "relaxed_in": "r²SCAN", "starting_structure": "a calculated one from the Alexandria database"}, "values": {"unscreened_plasma_energy_of_free_electrons_eV": 8.94, "least_unscreened_plasma_energy_over_polarisations_eV": 8.86, "polarisation_of_plasmon_and_onset": "none, as they are those of the mean ε", "lowest_plasmon_eV": 13.08, "interband_onset_eV": null, "reflectance_percent": {"450 nm": 88, "550 nm": 89, "633 nm": 88, "650 nm": 87}, "permittivity_at_633_nm": {"ε1": -47, "ε2": 25}, "interband_ε2": {"0.5 eV": 154, "0.75 eV": 122, "1 eV": 85, "1.25 eV": 58, "1.5 eV": 41, "2 eV": 22, "3 eV": 7.2, "5 eV": 1.8}, "plasmonic_quality_−ε1/ε2_at_633_nm": 1.9, "colour_CIELAB": {"L*": 95, "a*": 0, "b*": 0, "C*": 1}, "sunlight_absorbed_by_an_opaque_piece_percent": 12, "daylight_through_a_10_nm_film_percent": 10, "width_of_hyperbolic_range_eV": 0.0, "absorption_of_a_small_sphere_in_water_um2_per_um3": {"400 to 700 nm": 3.8, "700 to 1350 nm": 1.1}, "mean_interband_ε2_from_800_to_2500_nm": 89}, "ground_state": {"method": "r²SCAN", "program": "dft", "energy_above_hull_meV_per_atom": 169, "magnetic_order": "none"}, "notes_on_the_results": {"notes": ["The free electrons' plasma energy is 8.94 eV (8.9 across c and 9.1 along c). With the transitions between bands, the lowest plasmon lies at 13.08 eV, where the mean ε₁ rises through zero and ε₂, with the free electrons' part, is 0.10.", "The mean ε₂ of the transitions between bands is already over 1 at 0.3 eV, the lowest energy that is looked at, so no onset is given. A clear window, in which it stays under 1 just above the plasmon, is looked for only where the plasmon lies under 5 eV.", "At 633 nm, depending on the polarisation, it reflects 86% across c and 92% along c, a contrast of 6 points.", "The absorption of a small sphere of it in water has no strong, clear peak between 0.5 and 5 eV, but rises to 53 μm² per μm³ by 5 eV. The sphere's plasmon needs ε₁ near −3.5 and a small ε₂."]}, "run_times": {"this_property": ["r²SCAN single point with independent-particle optics (7 atoms, 384 k-points, 192-point k-mesh for the optics, 93 bands, k·p interpolation between the k-points): 1.7 min on 4 vCPUs (Intel Xeon)."]}}